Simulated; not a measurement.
{"formula": "Co2Ni5Ir2", "space_group": "P-1", "property": "Mössbauer parameters", "of": {"nucleus": "193Ir"}, "method": {"name": "r²SCAN", "program": "dft", "known_error": "These runs use the DFT code's usual PAW data, as the ground state did."}, "notes": ["The hyperfine field rests on the calculated magnetic order, leaves out its orbital and dipolar parts, which can be as large, and isn't given as a value. It has hardly been tested at this nucleus, and may be several times off.", "Spin–orbit coupling is left out, which can move the gradients at and beside Ir. In our tests it moved some heavy elements' by next to nothing, and Bi's in Bi₂Se₃ by over half.", "The gradients are those of the magnetic state, whose order, uneven filling of the orbitals or slight distortion can give a site a gradient or an asymmetry that the structure's symmetry forbids.", "The remaining notes are on the crystal's structure and ground state.", "r²SCAN puts the magnetic metals Cr, Fe and Co too low in energy beside many of their compounds, so one that has been made can seem unstable, most of all where that element is among its competing phases.", "r²SCAN can give a metal moments that are too large, or that the real one lacks, and can choose the wrong order."], "structure": {"cell": {"a": 4.387, "b": 4.425, "c": 5.664, "alpha": 82.62, "beta": 74.99, "gamma": 80.03}, "sites": [["Co", "2i", 0.3368, 0.6651, 0.6723], ["Ni", "1a", 0, 0, 0], ["Ni", "2i", 0.2251, 0.4492, 0.1028], ["Ni", "2i", 0.4467, 0.8898, 0.2137], ["Ir", "2i", 0.117, 0.2211, 0.5583]], "relaxed_in": "r²SCAN", "starting_structure": "a calculated one from the Alexandria database"}, "values": {"sites": {"Ir": {"isomer_shift_mm_per_s": 0.9, "quadrupole_splitting_mm_per_s": 0.27, "Vzz_1e21_V_per_m2": 1.71, "asymmetry": 0.32, "Vzz_axis": "at 46° to its shortest bond (to Co)", "contact_hyperfine_field_T": null}}}, "ground_state": {"method": "r²SCAN", "program": "dft", "energy_above_hull_meV_per_atom": 43, "magnetic_order": "ferromagnetic"}, "notes_on_the_results": {"notes": ["The parameters are for atoms at rest. Velocities are for the γ ray of 73 keV. The splitting has the sign of eQVzz, for the ground level's tabulated quadrupole moment Q of +751 mb (Stone, IAEA, INDC(NDS)-0833, 2021).", "At Ir the calculation gives a contact hyperfine field of −78.6 T, counted as positive along the crystal's net spin moment.", "By Löwdin's projections in the DFT code, Ir's d orbitals hold 8.06 electrons, and dxy + dx²−y² − (dxz + dyz)/2 − dz² is −0.05, with z along the axis of Vzz. These counts move charge from anions to cations, so they compare only between sites with like neighbours, and to about 0.03 electron. A positive imbalance makes Vzz more positive, but uneven p orbitals, which aren't counted, often outweigh it.", "The isomer shift is against Ir metal, from the density at the nucleus by a straight line that is fitted to the measured shifts of 7 sites. So few sites make the known error itself unsure, and five of them are complex ions, which we calculated in salts of our own choice."]}, "run_times": {"this_property": ["r²SCAN single point with electric field gradients (9 atoms, 4,104 k-points, spin-polarised): 5.4 min on 60 vCPUs (Intel Xeon).", "r²SCAN single point with electric field gradients on a coarser k-mesh as a check (9 atoms, 2,112 k-points, spin-polarised): 4.0 min on 16 vCPUs (Intel Xeon).", "r²SCAN single point (9 atoms, 880 k-points, spin-polarised): 3.1 min on 16 vCPUs (AMD EPYC).", "Together these used 7.3 vCPU-hours."]}}